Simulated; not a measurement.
{"formula": "Sr3In3Ga", "space_group": "C2/m", "property": "plasma frequency and Fermi velocity", "method": {"name": "r²SCAN", "program": "The DFT code and BoltzTraP2 26.3.1", "known_error": "In our tests on 28 metals, its plasma frequencies missed the measured ones by 13% in the median and were mostly too high, most of all in the magnets Fe and FeSn, at 1.7 and 2.6 times the measured."}, "notes": ["BoltzTraP2 interpolated the bands from 1009 irreducible k-points. The sums over the Fermi surface are at 300 K, without spin–orbit coupling. The plasma frequency is Drude's, unscreened. All electrons are taken to have one mean free path λ, which isn't calculated. Correlations that make electrons heavier are left out."], "values": {"plasma_frequency_eV": 2.86, "rms_fermi_velocity_1e5_m_per_s": 5.25, "resistivity_times_mean_free_path_1e-16_ohm_m2": 33.5, "lowest_plasma_frequency_eV": 1.03, "highest_plasma_frequency_eV": 4.44, "resistivity_times_mean_free_path_along_best_axis_1e-16_ohm_m2": 14.1, "resistivity_times_mean_free_path_along_worst_axis_1e-16_ohm_m2": 229}, "structure": {"cell": {"a": 12.361, "b": 4.585, "c": 16.688, "beta": 108.5}, "sites": [["Sr", "4i", 0.019, 0, 0.3868], ["Sr", "4i", 0.1104, 0, 0.9215], ["Sr", "4i", 0.2411, 0, 0.2365], ["In", "4i", 0.335, 0, 0.4626], ["In", "4i", 0.3934, 0, 0.9217], ["In", "4i", 0.4717, 0, 0.7652], ["Ga", "4i", 0.2784, 0, 0.6171]], "relaxed_in": "r²SCAN", "starting_structure": "a calculated one from the Alexandria database"}, "ground_state": {"method": "r²SCAN", "program": "dft", "energy_above_hull_meV_per_atom": 29, "magnetic_order": "none"}, "notes_on_the_results": {"notes": ["The plasma frequency is 4.44 eV along b, 1.95 at 8° from a and 1.03 at 8° from the normal to the ab plane, with a root mean square of 2.86. On their own k-mesh, these sums have 0.36 states per eV and atom at the Fermi level.", "The resistivity times λ is 14.1 × 10⁻¹⁶ Ω m² along b, 69.9 at 6° from a and 229 at 6° from the normal to the ab plane, with a harmonic mean of 33.5."]}, "run_times": {"this_property": ["r²SCAN single point with band energies, 7 runs (14 atoms, 120 k-points): from 18 s (bands at 58 k-points) to 66 s (bands at 320 k-points) on 16 vCPUs (AMD EPYC), summing to 5.2 min.", "BoltzTraP2, band interpolation and Boltzmann transport, 4 runs (14 atoms, 8 bands): from 2 s (58 irreducible k-points) to 6 s (1,009 irreducible k-points) on 4 vCPUs (AMD EPYC), summing to 13 s.", "Together these used 84 vCPU-minutes."]}}